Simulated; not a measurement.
{"formula": "NaLi3MnH6", "space_group": "R-3m", "property": "band gap", "method": {"name": "HSE06, without phonons or spin–orbit coupling", "program": "dft", "known_error": "In our tests on 44 magnetic insulators of 3d metals, HSE06 missed the measured gap, mostly an edge of absorption, by 0.7 eV on average, and was usually too wide."}, "notes": ["Whether the gap is direct is judged in the zone of the magnetic cell, which is twice as large as the crystal's primitive cell and folds its bands.", "Excitations within a partly filled d shell can absorb light far below this gap.", "The remaining notes are on the crystal's structure and ground state.", "r²SCAN can choose the wrong magnetic order, or give one to a crystal that really has none."], "values": {"band_gap_eV": 2.56, "gap_type": "indirect", "least_direct_gap_eV": 2.61, "sizes_of_the_largest_moments_within_atomic_spheres_μB": {"Mn": 0.76}}, "structure": {"cell": {"a": 7.954, "c": 5.911}, "sites": [["Na", "3a", 0, 0, 0], ["Li", "9e", 0.5, 0, 0], ["Mn", "3b", 0, 0, 0.5], ["H", "18h", 0.1022, 0.8978, 0.6518]], "relaxed_in": "r²SCAN", "starting_structure": "a calculated one, made by putting other elements into a structure from the Materials Project or the Crystallography Open Database and relaxing it with the learned potential PET-OMat"}, "ground_state": {"method": "r²SCAN", "program": "dft", "energy_above_hull_meV_per_atom": 36, "band_gap_eV": 0.97, "magnetic_order": "antiferromagnetic"}, "run_times": {"this_property": ["HSE06 single point with band energies (22 atoms, 50 k-points, bands at 2 k-points, spin-polarised): 41 s on 16 vCPUs (Intel Xeon)."]}}